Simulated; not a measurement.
{"formula": "Ba2CdUS6", "space_group": "C2/m", "property": "orbital make-up of the electronic states", "method": {"name": "r²SCAN+rVV10, with Löwdin's projections of the states", "program": "our DFT code", "known_error": "In our tests on 61 crystals, our DFT code and VASP agreed within 0.05 eV on a centre and 1 point on a share nine times in ten, but another choice of orbitals often changes a share by 10 to 60% of itself, and typically moves a centre by 0.1 eV, or by 0.3 for an early metal's d and 0.7 for a metal's p."}, "notes": ["Our DFT code projects the states on free atoms' orbitals, made orthogonal by Löwdin's method, and our own script averages over energy, so counts and shares are approximate.", "A shell's centre is the mean energy of the middle 80% of its filled states, over all its element's atoms, and its marks are the means around their 10% and 90% points. Its count includes its share of the bonds, so a formally empty shell has one too.", "In our tests against measurement (in arXiv:1505.05245 and arXiv:2007.11150), r²SCAN put the d states of Zn and Cd 1.6 to 3.2 eV too high.", "Energies are from the valence-band top, and states are counted down to −12 eV, or −17 for Ba 5p, Cd 4d, U 6d and S 3p. A shell may have gaps between its marks, so its centre is a mean and needn't be a level. Weight in a distant band can pull a mark far out, and the centre too.", "In reality the 5f states of U are much changed by spin–orbit coupling and by correlation, which are left out, so their figures are only a rough guide.", "The shares of the highest filled and the lowest empty state are means over any states that are degenerate with them. Those within 0.3 eV can differ, since a flatter band nearby can outweigh that state.", "The rest of the states lies in shells that aren't named, such as most elements' outer s, or in no orbital, as between the atoms. Most metals' empty p shells aren't projected on, so their neighbours' counts and shares take in part of that weight.", "The empty d shell of Ba is projected on for the shares, and not for the counts.", "The d shells of Ba and U are wide enough to take in part of the neighbours' states, so their weight in the filled states can be too high.", "These states are calculated without spin–orbit coupling, which would split Ba 5p.", "The remaining notes are on the crystal's structure and ground state.", "With spin–orbit coupling a gap in r²SCAN+rVV10 is usually too narrow, so it needn't be nearer the real one than the gap without."], "caution": "The crystal's structure or ground state is in some doubt; see the notes after the results.", "structure": {"cell": {"a": 12.416, "b": 7.07, "c": 7.351, "beta": 126.12}, "sites": [["Ba", "4i", 0.2537, 0, 0.7465], ["Cd", "2a", 0, 0, 0], ["U", "2d", 0, 0.5, 0.5], ["S", "4i", 0.2552, 0, 0.1733], ["S", "8j", 0.0447, 0.2524, 0.3035]], "relaxed_in": "r²SCAN+rVV10", "starting_structure": "a calculated one from the Alexandria database"}, "values": {"filled_shells": {"Ba 5p": {"electrons_per_atom": 6.0, "centre_eV": -12.2, "lower_mark_eV": -12.7, "upper_mark_eV": -11.2}, "Cd 4d": {"electrons_per_atom": 10.0, "centre_eV": -7.77, "lower_mark_eV": -8.0, "upper_mark_eV": -7.6}, "U 6d": {"electrons_per_atom": 3.0, "centre_eV": null, "lower_mark_eV": null, "upper_mark_eV": -1.8}, "U 5f": {"electrons_per_atom": 2.8, "centre_eV": -1.27, "lower_mark_eV": -2.3, "upper_mark_eV": -0.6}, "S 3p": {"electrons_per_atom": 4.8, "centre_eV": -1.75, "lower_mark_eV": -3.5, "upper_mark_eV": -0.4}}, "shares_within_0.3_eV_of_the_valence_band_top_percent": {"S 3p": 90, "Ba 5d": 4, "U 5f": 3, "Cd 4d": 1, "the rest": 2}, "shares_within_0.3_eV_of_the_conduction_band_bottom_percent": {"U 5f": 98, "Ba 5d": 1, "the rest": 1}, "shares_of_the_highest_filled_state_percent": {"S 3p": 93, "Ba 5d": 6, "the rest": 1}, "shares_of_the_lowest_empty_state_percent": {"U 5f": 98, "Ba 5d": 1, "the rest": 1}}, "ground_state": {"method": "r²SCAN+rVV10", "program": "our DFT code", "energy_above_hull_meV_per_atom": 17, "magnetic_order": "none"}, "notes_on_the_results": {"notes": ["Part of U 6d lies far down, among the s bands, which pull its lower mark down to −12.0 eV, and can pull its centre too, which comes out at −4.64 eV, so neither is given as a value.", "The highest energy at which Ba 5p holds most of the states is −11.25 eV, with no empty range between that and the next filled states.", "The remaining notes are on the crystal's structure and ground state.", "At its size, the gap in r²SCAN+rVV10 is typically 20 to 40% too narrow, by our tests, and can be under half the real one."]}, "run_times": {"this_property": ["Our DFT code, r²SCAN+rVV10 single point with density of states, 2 runs (10 atoms, 5×5×5 k-mesh, 10×10×10 k-mesh for the density of states): 47 to 55 s each on 16 vCPUs (Intel Xeon).", "Of these, the runs added for the analysis of the shells (methods run: r²SCAN+rVV10) used 15 vCPU-minutes.", "Of these, the runs added for the analysis of the band edges (methods run: r²SCAN+rVV10) used 13 vCPU-minutes.", "A calculation may also rest on runs that weren't added for it."]}}